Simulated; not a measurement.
{"film": "amorphous In–Ga–Zn oxide (In:Ga:Zn = 4:2:3)", "atoms_in_a_cell": {"In": 32, "Ga": 16, "Zn": 24, "O": 96}, "method": "Plane-wave PAW calculations in our DFT code, on periodic amorphous cells of about 72 metal atoms, which a learned potential quenched and r²SCAN relaxed. The other methods are single points there, and the nuclei are at rest. DD-PBE0 has 1/ε∞ of exact exchange, and HISS is a double range-separated hybrid. DD-RSH-CAM has Thomas and Fermi's range here, counting the d shells, which isn't fitted to ε(q) as the published method's is. In the gaps that share is 0.267 and that range 1.28 Å⁻¹, while for ε∞ DD-PBE0's share is 1.11 over r²SCAN's ε∞ of the cell. The structures are from the one k-point (¼, ¼, ¼), and the levels and masses from a 2×2×2 mesh that includes Γ. Permittivities are by perturbation theory, with the field on a shifted 2×2×2 mesh. The middle of the smooth cutoff is at 540 eV, or 510 in the hybrids and 570 in TASK, and the ageing's trials were at 330.", "film's_making": "The film is modelled by 6 cubic, periodic and stoichiometric cells of 168 atoms, with no surface and no hydrogen of their own. A learned potential cooled each from a melt, at 10 K/ps from 1,900 to 700 K, at no pressure. 2 more of this film's cells were dropped for beginning to crystallise. r²SCAN relaxed the cells to zero pressure, though a cube keeps a shear stress of about 1 GPa, and aged them: it put a vacancy (neutral, and +2) or a proton at each O, or a hydride beside each metal atom, relaxed, undid that and relaxed again, and kept any form that was over 0.04 eV lower with no O–O or metal–metal bond. A wider search can still find lower ones. A sputtered or ALD film isn't made so, and its structure may differ.", "definitions": "The gap is from the highest filled level to the lowest empty one. The former is a localised tail state, so it isn't a Tauc gap. An edge's zero is the electrostatic potential within 0.5 Å of the O nuclei, less the free atom's, as a mean. It depends on the PAW datasets, so only changes between films in one method mean anything. Those aren't band offsets, since the zero moves with O's neighbours, as a core level does. The mass is the mean of three at the conduction band's minimum, with no carriers. The ions' part is harmonic and at fixed strain, and one soft mode can raise it greatly, so a film's is its cells' median. A metal atom is bonded to each O within 2.65 Å for In, 2.4 for Ga and 2.5 for Zn. The number of atoms that a state is spread over is the inverse of the sum of their shares' squares. Bragg strength is the mean of the three largest |⟨exp(ik·r)⟩|², and crystal-like atoms are counted by Steinhardt's q₆, each for the more ordered of the cations and the anions. A cell that passed 0.35 or 25% was dropped.", "known_errors": "In one cell of InGaZnO₄, Γ alone gave gaps within 0.05 eV (1.1%) of this mesh's in r²SCAN, TASK, HSE06, PBE0, DD-RSH-CAM and G₀W₀, and finer meshes raised r²SCAN's ε∞ by 0.4%. G₀W₀'s gap there, at Γ, was 21% wider from HSE06 than from r²SCAN. Before any ageing, eight cells of InGaZnO₄ that were three times as large had mean gaps at Γ 11 ± 4% narrower in r²SCAN and 7 ± 2% in HSE06 than eight of this size (with standard errors). So the gap isn't converged in size, probably since a larger cell holds a deeper tail state. In r²SCAN those cells were 1.3 ± 0.8% denser, and their mean bonds 0.1 to 0.2% longer. For ten cells drawn at random across the films, r²SCAN in VASP (at 600 eV, with its own PAW datasets) gave gaps at Γ 1.2 to 2.7% narrower than our DFT code's, and pressures of 0.8 to 1.1 GPa, which our DFT code's stiffnesses turn into 0.8 to 1.2% more volume. With harder datasets, at 750 eV and Γ alone, one of them had −0.6 GPa.", "lab_check": "Against measured films, r²SCAN's densities of InGaZnO₄, In₂O₃ and Ga₂O₃ were 2.3% off and the peaks of six bond lengths 0.9% (root mean squares), within our bars of 5 and 2%. Ten measured gaps, of eight compositions from In:Ga:Zn 1:0:1 to Ga₂O₃, were compared with the nearest of ours. On average HSE06's were 21% too narrow, which misses our bar of 15%, r²SCAN's 56%, TASK's 25% and those of G₀W₀ on r²SCAN 6%, while HISS's were 8% too wide, DD-PBE0's 9% and DD-RSH-CAM's 34%. A measured gap is an extrapolated onset, which leaves out the tail states that set these. HSE06's changes with composition were off by 18% of the measured changes (0.14 eV), within our bar of 50%. With no bar set, for InGaZnO₄ and Ga₂O₃ the root of DD-PBE0's ε∞ was 3 to 5% under the refractive index at 620 to 980 nm, and that ε∞ with the ions' part was 1 and 10% over the static permittivity. The masses and edges weren't checked.", "cell": 4, "structure_in_r²SCAN": {"cube's_side_Å": 12.9624, "positions_Å": ["In 1.248 10.768 7.927", "In 1.241 5.203 5.624", "In 5.680 10.216 4.055", "In 11.019 10.757 1.370", "In 10.338 9.953 7.607", "In 1.220 0.896 10.329", "In 3.578 8.040 5.949", "In 6.198 10.294 11.070", "In 0.074 7.956 2.996", "In 3.097 6.405 2.927", "In 9.746 7.337 1.332", "In 8.983 1.867 7.642", "In 4.657 1.030 11.123", "In 12.349 11.719 11.311", "In 5.723 1.606 5.599", "In 8.904 7.368 6.552", "In 1.119 5.630 0.279", "In 8.200 4.293 5.957", "In 12.644 0.285 2.546", "In 3.407 12.721 3.202", "In 8.242 8.457 9.624", "In 11.727 11.327 5.069", "In 7.459 9.633 1.355", "In 1.297 0.637 5.490", "In 12.888 8.377 6.258", "In 1.161 7.806 10.206", "In 3.894 7.045 12.086", "In 12.579 2.366 12.911", "In 3.003 10.807 11.177", "In 3.572 5.190 8.693", "In 6.307 1.702 1.012", "In 4.134 8.572 9.047", "Ga 8.853 12.079 9.284", "Ga 0.903 3.199 7.806", "Ga 8.082 1.641 11.181", "Ga 2.244 3.857 11.219", "Ga 9.527 4.160 12.400", "Ga 6.419 3.071 8.789", "Ga 9.615 1.117 1.002", "Ga 6.629 7.115 4.576", "Ga 3.406 3.218 3.796", "Ga 11.494 7.319 8.842", "Ga 8.946 11.502 12.012", "Ga 0.828 9.059 0.021", "Ga 6.281 6.449 7.958", "Ga 6.240 4.164 3.258", "Ga 11.129 8.742 11.371", "Ga 0.369 3.196 2.960", "Zn 11.820 12.928 8.018", "Zn 3.201 0.766 7.925", "Zn 11.422 2.245 10.100", "Zn 11.977 5.168 10.651", "Zn 8.024 11.935 5.957", "Zn 1.762 10.236 4.362", "Zn 11.535 2.564 5.203", "Zn 4.627 4.239 0.511", "Zn 7.443 6.615 12.035", "Zn 11.199 5.842 4.446", "Zn 8.983 5.001 9.411", "Zn 9.061 9.736 4.035", "Zn 1.552 11.829 0.642", "Zn 8.620 1.945 4.041", "Zn 5.917 6.686 1.436", "Zn 4.152 11.400 6.397", "Zn 4.994 11.772 0.783", "Zn 11.207 4.772 2.010", "Zn 6.373 9.860 7.556", "Zn 3.480 9.222 1.744", "Zn 2.657 1.654 0.653", "Zn 6.000 12.800 8.435", "Zn 10.971 4.624 7.238", "Zn 7.330 12.641 3.016", "O 1.071 1.802 1.752", "O 10.405 8.712 9.577", "O 5.642 5.931 12.584", "O 3.155 0.335 9.802", "O 6.957 6.130 6.162", "O 9.892 5.612 5.785", "O 3.755 4.394 2.405", "O 1.165 6.370 2.165", "O 4.720 11.864 11.823", "O 7.988 12.882 7.838", "O 8.215 1.270 2.231", "O 4.346 6.772 7.536", "O 11.021 5.520 8.966", "O 0.783 4.972 11.280", "O 2.336 12.159 6.858", "O 7.155 8.366 11.353", "O 12.944 9.565 11.373", "O 10.646 10.602 11.978", "O 4.059 7.378 1.313", "O 2.928 6.320 4.973", "O 12.592 9.490 4.386", "O 6.944 2.703 6.980", "O 5.132 3.294 4.523", "O 12.883 4.095 1.187", "O 1.621 2.271 12.007", "O 1.860 4.786 7.561", "O 7.362 0.531 4.825", "O 8.521 5.173 11.264", "O 4.322 9.597 7.190", "O 4.360 2.205 12.925", "O 12.462 9.043 1.248", "O 12.899 1.701 4.127", "O 6.377 10.933 5.920", "O 10.775 1.517 8.519", "O 12.161 7.157 10.725", "O 3.245 1.436 4.351", "O 12.550 3.771 6.535", "O 1.318 12.153 3.808", "O 9.686 2.272 5.606", "O 12.644 11.992 0.767", "O 10.879 7.926 7.048", "O 5.569 0.110 2.212", "O 2.245 9.678 9.477", "O 4.354 9.088 11.181", "O 0.353 2.633 9.431", "O 5.768 11.035 9.118", "O 3.845 11.116 4.416", "O 0.236 12.202 9.253", "O 8.039 2.678 9.686", "O 12.349 10.329 7.006", "O 9.199 3.971 7.762", "O 6.272 3.667 1.506", "O 9.936 7.846 12.358", "O 6.056 5.990 3.258", "O 3.124 6.864 10.026", "O 8.353 9.238 7.593", "O 2.367 10.055 0.286", "O 7.288 10.983 12.798", "O 8.939 2.378 12.679", "O 11.195 6.765 2.720", "O 1.847 9.274 6.169", "O 7.532 10.752 3.207", "O 1.701 3.854 4.108", "O 11.156 11.929 3.172", "O 1.949 1.931 7.007", "O 11.152 3.615 11.554", "O 7.836 3.739 4.038", "O 6.599 1.043 12.041", "O 1.685 7.537 12.334", "O 6.176 8.163 8.745", "O 8.273 10.646 10.303", "O 12.181 0.906 11.383", "O 9.028 0.095 10.856", "O 5.205 8.268 4.582", "O 0.285 7.689 8.289", "O 12.901 6.689 5.006", "O 12.322 0.041 6.158", "O 5.579 1.544 9.316", "O 3.121 12.722 1.187", "O 1.486 12.133 11.654", "O 3.328 3.516 9.849", "O 2.211 8.754 3.152", "O 5.762 4.789 8.720", "O 9.682 10.824 5.584", "O 11.765 4.046 3.718", "O 10.495 11.645 8.713", "O 9.559 12.294 0.653", "O 8.207 6.569 8.491", "O 7.605 7.574 1.211", "O 4.835 0.294 6.891", "O 8.224 8.049 4.642", "O 11.262 1.700 1.483", "O 5.246 10.094 1.845", "O 9.564 9.403 2.105", "O 3.045 4.963 12.568", "O 9.722 5.142 0.949"], "greatest_shear_stress_from_being_held_cubic_GPa": 1.5}, "network_in_r²SCAN": {"percent_of_atoms_by_their_number_of_bonds": {"In": {"4": 3, "5": 44, "6": 53}, "Ga": {"4": 69, "5": 31}, "Zn": {"4": 83, "5": 17}, "O": {"2": 2, "3": 36, "4": 61}}, "bonds'_quartiles_Å": {"In–O": [2.112, 2.166, 2.236], "Ga–O": [1.835, 1.876, 1.919], "Zn–O": [1.951, 1.985, 2.038]}, "percent_of_linked_polyhedra_that_share": {"a corner": 78, "an edge": 21, "a face": 1}, "radius_of_a_cell's_widest_void_to_the_nuclei_Å": 2.6, "Bragg_strength": 0.2, "percent_of_crystal-like_atoms": 1, "mean_Bader_charges_e": {"In": 1.93, "Ga": 1.94, "Zn": 1.31, "O": -1.29}}, "edge_states_in_HSE06": {"highest_filled": {"atoms_that_it_is_spread_over": 6, "percent_on": {"In": 2, "Ga": 1, "Zn": 4, "O": 92}}, "lowest_empty": {"atoms_that_it_is_spread_over": 150, "percent_on": {"In": 27, "Ga": 8, "Zn": 14, "O": 51}}}, "warnings_on_these_values": ["permittivities: soft_polar_mode"], "values": {"gap, in eV": {"r²SCAN": 1.03, "TASK": 1.96, "HSE06": 2.09, "HISS": 3.02, "DD-PBE0": 2.95, "DD-RSH-CAM": 3.7, "G₀W₀ on r²SCAN": 2.35}, "valence edge against a reference at the O atoms, in eV": {"r²SCAN": -9.97, "TASK": -10.47, "HSE06": -10.76, "HISS": -11.8, "DD-PBE0": -11.29, "DD-RSH-CAM": -12.08}, "conduction edge against a reference at the O atoms, in eV": {"r²SCAN": -8.94, "TASK": -8.51, "HSE06": -8.67, "HISS": -8.78, "DD-PBE0": -8.35, "DD-RSH-CAM": -8.38}, "electron's effective mass, in m₀": {"r²SCAN": 0.226, "TASK": 0.282, "HSE06": 0.252}, "optical permittivity ε∞": {"r²SCAN": 4.17, "DD-PBE0": 3.73}, "ions' part of the static permittivity": {"r²SCAN": 8.9}, "density, in g/cm³": {"r²SCAN": 6.02}, "mean In–O bond, in Å": {"r²SCAN": 2.181}, "mean Ga–O bond, in Å": {"r²SCAN": 1.886}, "mean Zn–O bond, in Å": {"r²SCAN": 2.003}, "mean number of bonds of In": {"r²SCAN": 5.5}, "mean number of bonds of Ga": {"r²SCAN": 4.31}, "mean number of bonds of Zn": {"r²SCAN": 4.17}, "mean number of bonds of O": {"r²SCAN": 3.59}}, "ageing_in_r²SCAN": {"trials": 413, "of_which_lowered_the_cell": 5, "lower_forms_taken": 3, "each_cell's_fall_in_energy_eV": [0.8], "like_trials_afterwards_at_random_sites": 24, "falls_of_over_0.04_eV_in_those": []}, "note_on_the_runs": "A run of the ageing, or of its test, holds dozens to hundreds of relaxations, of which only the longest gives the steps and atoms below. A figure in a warning there is one run's.", "run_times": ["anneals by molecular dynamics, and relaxations with a learned potential, and not DFT, 7 runs (168 atoms): 143 to 1,125 s each on one shared H100.", "r²SCAN relaxation of the atoms and the volume, in our DFT code, 2 runs (168 atoms): 9 to 11 s each on one H200.", "r²SCAN relaxations that age the cell, in our DFT code, 2 runs (167 to 169 atoms): 266 to 1,213 s each on one H200.", "permittivities by perturbation theory, in r²SCAN and then DD-PBE0, in our DFT code (168 atoms): 174 s on one H200.", "single points in r²SCAN, TASK, HSE06, HISS, DD-PBE0, DD-RSH-CAM, with the search for lower states, in our DFT code (168 atoms): 191 s on one H200.", "G₀W₀ on r²SCAN, in our DFT code (168 atoms): 41 s on one H200.", "effective masses by perturbation theory, in r²SCAN, TASK and HSE06, in our DFT code (168 atoms): 25 s on one H200.", "r²SCAN relaxations that test the cell's ageing, in our DFT code (167 atoms): 91 s on one H200."]}